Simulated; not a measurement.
{"formula": "ZnCr2Se4", "space_group": "Fd-3m", "property": "electronic permittivity and Born charges", "method": {"name": "HSE06 perturbation theory, with the ions held, on the structure from r²SCAN, in its magnetic order", "program": "dft", "known_error": "In our tests of HSE06 on 15 magnetic insulators, beside four in which it gave no value or didn't finish, the electronic permittivity was typically 6% from the measured one, and no crystal's mean error was much over 10%, except in two compounds of Eu, whose values were 20 and 51% too high."}, "notes": ["The indices and the reflectance, at normal incidence, hold well below the gap and above the vibrations, and the polarisability is by Clausius and Mossotti's relation.", "Tensors have x along a and y in the plane of a and b, and a Born tensor is that of the atom at its site's listed position, with a row for each direction of the field.", "The structure's stability wasn't tested in HSE06.", "The remaining notes are on the crystal's structure and ground state.", "r²SCAN can choose the wrong magnetic order, or give one to a crystal that really has none."], "caution": "Some of these results are doubtful; see the notes after them.", "structure": {"origin_choice": 2, "cell": {"a": 10.536}, "sites": [["Zn", "8a", 0.125, 0.125, 0.125], ["Cr", "16d", 0.5, 0.5, 0.5], ["Se", "32e", 0.2594, 0.2594, 0.2594]], "relaxed_in": "r²SCAN", "starting_structure": "a calculated one from the Materials Project"}, "values": {"electronic_permittivity": 8.84, "refractive_index": 2.97, "principal_refractive_indices": [2.973, 2.973, 2.973], "birefringence": 0.0, "reflectance_below_the_gap": 0.247, "electronic_polarisability_Å3_per_formula_unit": 25.2, "electronic_permittivity_tensor": [[8.84, 0, 0], [0, 8.84, 0], [0, 0, 8.84]], "born_charges_e": [{"site": "Zn", "mean": 2.31}, {"site": "Cr", "mean": 1.94, "tensor": [[1.94, 0.6, 0.6], [0.6, 1.94, 0.6], [0.6, 0.6, 1.94]]}, {"site": "Se", "mean": -1.55, "tensor": [[-1.55, -0.12, -0.12], [-0.12, -1.55, -0.12], [-0.12, -0.12, -1.55]]}]}, "measured": ["The measured electronic permittivity is 8, at room temperature, by infrared reflectivity, on a single crystal (Rudolf et al., arXiv:0807.2935, 2008).", "Measured: electronic permittivity 8 (cubic normal spinel, single crystal, 295 K, Lorentz fit of infrared reflectivity up to 5000 cm-1)."], "ground_state": {"method": "r²SCAN", "program": "dft", "energy_above_hull_meV_per_atom": 0, "magnetic_order": "ferromagnetic"}, "notes_on_the_results": {"notes": ["Where the gap without exact exchange is narrow or closed, as it is here, HSE06's electronic permittivity can be far off.", "The remaining notes are on the crystal's structure and ground state.", "The gap depends on the magnetic order: on the k-points of the final runs in r²SCAN, an order with opposed spins at +9.0 meV per Cr has a gap about 0.4 eV wider than the given order's.", "Without a U, the gap in r²SCAN of a compound with moments on an open d shell can be several times too narrow."]}, "run_times": {"this_property": ["HSE06 single point (14 atoms, 3×3×3 k-mesh, spin-polarised): 29 s on 16 vCPUs (AMD EPYC).", "HSE06 DFPT permittivity and Born charges with their ground state (14 atoms, 3×3×3 k-mesh, 6×6×6 k-mesh for the field's response in a reduced basis, 2×2×2 k-mesh for the exact exchange in that response, spin-polarised): 13 min on 32 vCPUs (AMD EPYC).", "Together these used 6.8 vCPU-hours."]}}